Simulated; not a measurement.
{"material": "amorphous SiO₂/largely crystalline HfO₂ with an oxide layer of Pm, at 10.9×10¹⁴ cations/cm²", "family": "thinner and thicker dipole layers between amorphous silica and largely crystalline hafnia", "design": {"dopant": "Pm", "codopant": null, "share": 50, "cations": 12}, "added_cations_1e14_per_cm2": {"Pm": 10.88}, "method": "Learned potentials made this structure. NEP89 quenched the two films, and PET-MAD relaxed them, and then, with every mass set to 25 u, melted the middle of the stack at 5000 K, held it at 3200 K for 4.5 ps, cooled it to 1400 K in 9 ps and then to 100 K, and relaxed it. r²SCAN in our DFT code at 500 eV (PAW, Γ point, dipole correction) then relaxed it for up to 12 steps, towards 0.12 eV/Å. Atoms tagged 0 stayed where the potentials put them, and those tagged 2 moved as one body. The undoped stacks' and crystalline oxides' values were calculated beforehand in our DFT code, with the same PAW files. A threshold shift is the vacuum step of a blank, which is the same stack with a layer of HfO₂, less this stack's. The learned potential is poor for open 4f shells, so it melted La in place of Pm, and only the DFT relaxation tells the two apart. There Pm is trivalent, with its 4f electrons held in the core, so their levels are left out of the gap. The blank's layer has as many cations as this one. What HSE06 adds to the blank is taken from a blank with eight. No cell was tested for whether bonds still join the silica to the hafnia.", "check_against_measurements": "At this dose the method failed its check. With La, Al and Y, mean shifts from the blank were 0.37 V off, where predicting no shift gives 0.29, though the three came out in the measured order. From the stack with no layer, which wasn't the check's zero, they were 0.20 V off. The measured values were interpolated or scaled from other doses, and the other elements and quantities are unchecked at this one. No measured shift was compared for Pm.", "limits": "There is no silicon channel, gate metal or fixed charge, and the layer was put at the interface by hand. The potentials have no explicit long-range electrostatics. PET-MAD's energies favour large dipoles more than r²SCAN's do, so it probably exaggerates differences between layers. The slab's free faces can set its gap. The melt's height is fixed by an assumed volume for each oxide, which the added thickness mostly repeats.", "note": "This is one small glass. Its step scatters from glass to glass by 0.6 to 1.2 V, depending on the layer, so only the mean of many is a prediction. A state's shares are as our DFT code divides it among the atoms, and another division would give other shares.", "caution": "Some of these results are doubtful; see the notes after them.", "zero_of_the_shifts": "The blank only adds HfO₂ to HfO₂, which should shift nothing, yet its vacuum step lies 0.41 ± 0.05 V from that of the stack with no layer, for an unknown cause. So the zero of these shifts is unsure by about that much, and those from the blank were mostly more negative than the measured ones.", "threshold_shift_of_all_cells_V": {"mean": -0.833, "standard_error": 0.078, "cells": 128, "mean_from_the_stack_with_no_layer": -0.423}, "r2SCAN": {"vacuum_step_hafnia_less_silica_eV": -1.26, "slab_gap_eV": 4.05, "highest_filled_state_shares": {"Si": 0.0, "O": 0.95, "Hf": 0.0, "Pm": 0.04}, "lowest_empty_state_shares": {"Si": 0.01, "O": 0.46, "Hf": 0.36, "Pm": 0.16}, "threshold_shift_V": -0.244, "largest_force_left_eV_per_angstrom": 0.097, "dopants": {"Pm": {"effective_coordination_number": 5.35, "oxygen_bond_angstrom": 2.361, "share_of_its_oxygens_on_Si": 0.48, "share_of_its_oxygens_on_Hf": 0.4}}, "Si_O_Si_bridges": 40, "oxygens_on_one_Si": 16, "O_O_bonds": 0}, "structure_from_the_learned_potentials": {"cell_angstrom": [10.5, 10.5, 31.0], "elements": "Si O O Si O O Si O O O O O O O O O O O Si Si O Si O O O O Si Si O O Si O O Si Si O Si O Si Si O O O O Si Si O O O O O O O Si Si O O O Si Si Si O O Si O O O Si O O O Si O O O O Hf O O O O Hf O O O O Hf O O O O O O Hf O Hf O O Hf O O O O Hf Hf Hf Hf Hf O Hf Hf Hf Hf O Hf Hf Hf O Hf O O O O Hf O Hf O O O O O O O O O O Hf O O Hf O Hf O O O O Pm O Pm O Pm O O O O Pm Pm Pm Pm O Pm Pm O O O O Pm Pm O O O Pm O O", "tags": "001001101000110110010000100110111011001001111000011011011100100101110101111211211112112222121222212212221121211121221122111221112212122211222112111111111111111111111111111111", "positions_angstrom": [[9.808, 4.388, 6.142], [6.827, 3.411, 7.936], [8.956, 6.135, 12.346], [0.954, 9.727, 6.59], [6.502, 7.398, 5.594], [5.065, 6.667, 9.933], [3.016, 4.514, 9.34], [2.878, 5.903, 8.498], [8.463, 7.444, 9.967], [0.759, 0.532, 5.604], [5.803, 4.938, 6.146], [9.678, 7.114, 7.598], [6.502, 0.761, 14.555], [5.953, 10.394, 11.62], [9.866, 4.404, 7.757], [3.432, 8.43, 9.494], [4.34, 9.5, 14.045], [4.779, 7.23, 7.431], [6.358, 0.833, 6.578], [5.803, 9.71, 14.704], [8.28, 4.0, 5.748], [10.03, 7.358, 6.034], [0.396, 3.266, 5.65], [7.738, 0.859, 7.476], [6.201, 4.401, 10.389], [0.888, 8.255, 5.908], [6.811, 3.658, 6.34], [9.563, 6.744, 10.991], [2.184, 9.749, 11.354], [4.859, 0.7, 7.294], [10.483, 4.276, 9.244], [2.491, 7.6, 12.674], [5.799, 2.408, 12.611], [3.263, 0.778, 7.728], [5.817, 3.333, 9.213], [3.557, 4.809, 10.895], [3.914, 7.117, 8.774], [10.159, 9.804, 7.612], [5.348, 1.364, 11.456], [6.037, 6.415, 6.789], [4.265, 3.652, 8.755], [10.049, 2.311, 15.307], [5.809, 1.913, 9.982], [1.563, 3.834, 9.266], [5.116, 5.435, 10.99], [0.844, 1.93, 6.455], [7.196, 6.24, 7.948], [6.655, 10.052, 5.597], [10.175, 5.834, 5.468], [1.044, 1.516, 10.891], [10.362, 5.639, 10.096], [2.39, 1.992, 7.018], [0.132, 7.954, 11.277], [2.452, 0.75, 10.782], [7.415, 8.677, 5.991], [5.779, 9.427, 16.298], [9.68, 3.185, 10.149], [3.062, 0.858, 9.307], [9.21, 0.554, 8.124], [8.287, 7.394, 8.366], [9.926, 1.693, 10.737], [6.299, 2.237, 5.733], [8.869, 8.301, 5.347], [1.313, 8.597, 12.177], [10.222, 1.77, 7.654], [7.163, 3.372, 14.61], [9.313, 1.608, 12.22], [5.965, 2.349, 14.24], [7.6, 8.695, 7.633], [9.216, 0.591, 9.755], [2.43, 9.941, 7.258], [10.378, 1.039, 16.276], [5.97, 2.733, 17.777], [9.687, 10.181, 15.571], [9.337, 8.332, 18.688], [6.176, 9.088, 25.642], [6.024, 3.86, 19.442], [9.439, 7.974, 21.603], [2.678, 9.091, 25.644], [6.128, 2.736, 21.255], [0.875, 5.614, 19.932], [8.199, 6.592, 18.185], [4.109, 2.873, 19.592], [4.423, 6.686, 23.64], [9.584, 2.756, 21.629], [2.617, 4.252, 17.845], [4.421, 2.688, 25.216], [9.674, 6.65, 25.601], [0.924, 9.41, 23.831], [2.674, 3.836, 25.653], [6.182, 5.474, 22.025], [6.172, 1.395, 25.587], [7.879, 10.478, 19.982], [2.675, 0.025, 24.11], [0.917, 1.44, 23.631], [6.176, 0.026, 24.114], [4.42, 1.435, 23.63], [2.665, 2.958, 21.629], [9.676, 0.03, 24.117], [9.676, 9.093, 25.648], [9.697, 5.433, 21.977], [4.426, 9.408, 23.825], [7.925, 1.439, 23.634], [4.426, 7.942, 25.22], [0.922, 1.707, 21.46], [7.88, 1.615, 21.369], [0.922, 2.688, 25.221], [2.587, 4.288, 19.996], [6.169, 3.837, 25.644], [9.825, 9.503, 20.33], [7.855, 6.736, 21.666], [9.671, 4.226, 20.162], [7.927, 7.942, 25.221], [4.238, 8.206, 20.264], [6.173, 5.276, 24.12], [2.673, 5.277, 24.126], [4.593, 6.644, 21.477], [4.504, 5.401, 19.858], [0.925, 7.944, 25.226], [9.673, 1.397, 25.591], [8.024, 3.04, 19.616], [2.667, 0.39, 21.87], [0.88, 3.096, 19.846], [9.675, 5.28, 24.127], [7.928, 6.688, 23.639], [0.779, 6.792, 21.528], [1.155, 8.433, 20.541], [6.154, 0.28, 21.98], [7.925, 4.162, 23.834], [7.929, 9.411, 23.828], [2.682, 5.828, 21.839], [2.675, 6.649, 25.597], [9.645, 0.26, 21.986], [2.67, 1.395, 25.582], [0.924, 4.163, 23.839], [6.178, 6.646, 25.591], [6.0, 9.436, 20.352], [5.119, 6.262, 15.33], [4.42, 4.159, 23.828], [7.923, 2.69, 25.221], [9.672, 3.839, 25.653], [4.331, 1.667, 21.422], [9.184, 5.06, 15.28], [0.921, 6.691, 23.643], [2.195, 6.875, 15.602], [9.487, 4.968, 18.054], [8.847, 10.167, 13.425], [4.597, 2.654, 15.04], [4.876, 7.191, 17.406], [0.584, 9.348, 13.403], [3.767, 2.378, 17.175], [1.466, 0.776, 16.563], [6.617, 5.306, 17.93], [3.696, 1.315, 11.652], [6.306, 8.002, 21.715], [0.861, 5.248, 16.512], [4.545, 8.592, 11.584], [2.625, 9.737, 19.382], [9.876, 3.864, 13.522], [5.341, 6.084, 12.433], [2.267, 9.164, 15.336], [3.319, 5.642, 13.953], [3.177, 8.777, 17.395], [1.416, 4.423, 14.388], [8.049, 5.675, 20.044], [4.665, 0.36, 19.82], [7.939, 9.738, 17.315], [8.133, 3.298, 16.849], [6.651, 8.179, 18.823], [0.654, 0.449, 19.881], [9.329, 1.261, 17.515], [7.244, 6.296, 14.434], [7.888, 7.429, 16.412], [6.951, 8.783, 13.953]]}, "structure_after_r2SCAN": {"cell_angstrom": [10.5, 10.5, 31.0], "elements": "Si O O Si O O Si O O O O O O O O O O O Si Si O Si O O O O Si Si O O Si O O Si Si O Si O Si Si O O O O Si Si O O O O O O O Si Si O O O Si Si Si O O Si O O O Si O O O Si O O O O Hf O O O O Hf O O O O Hf O O O O O O Hf O Hf O O Hf O O O O Hf Hf Hf Hf Hf O Hf Hf Hf Hf O Hf Hf Hf O Hf O O O O Hf O Hf O O O O O O O O O O Hf O O Hf O Hf O O O O Pm O Pm O Pm O O O O Pm Pm Pm Pm O Pm Pm O O O O Pm Pm O O O Pm O O", "tags": "001001101000110110010000100110111011001001111000011011011100100101110101111211211112112222121222212212221121211121221122111221112212122211222112111111111111111111111111111111", "positions_angstrom": [[9.808, 4.388, 6.142], [6.827, 3.411, 7.936], [8.912, 6.101, 12.277], [0.954, 9.727, 6.59], [6.502, 7.398, 5.594], [5.075, 6.666, 9.914], [3.011, 4.512, 9.333], [2.878, 5.903, 8.498], [8.439, 7.449, 9.962], [0.759, 0.532, 5.604], [5.803, 4.938, 6.146], [9.678, 7.114, 7.598], [6.581, 0.564, 14.242], [5.735, 10.333, 11.434], [9.866, 4.404, 7.757], [3.418, 8.423, 9.488], [4.246, 9.452, 13.847], [4.779, 7.23, 7.431], [6.358, 0.833, 6.578], [5.761, 9.591, 14.403], [8.28, 4.0, 5.748], [10.03, 7.358, 6.034], [0.396, 3.266, 5.65], [7.738, 0.859, 7.476], [6.202, 4.39, 10.381], [0.888, 8.255, 5.908], [6.811, 3.658, 6.34], [9.554, 6.733, 10.952], [2.219, 9.782, 11.348], [4.859, 0.7, 7.294], [10.483, 4.265, 9.243], [2.469, 7.597, 12.533], [5.87, 2.348, 12.471], [3.263, 0.778, 7.728], [5.812, 3.328, 9.2], [3.551, 4.823, 10.882], [3.914, 7.117, 8.774], [10.159, 9.804, 7.612], [5.264, 1.35, 11.349], [6.037, 6.415, 6.789], [4.265, 3.652, 8.755], [10.307, 2.673, 15.392], [5.79, 1.886, 9.895], [1.56, 3.824, 9.254], [5.112, 5.426, 10.961], [0.844, 1.93, 6.455], [7.196, 6.24, 7.948], [6.655, 10.052, 5.597], [10.175, 5.834, 5.468], [1.001, 1.494, 10.844], [10.361, 5.642, 10.062], [2.39, 1.992, 7.018], [0.114, 7.964, 11.175], [2.438, 0.788, 10.77], [7.415, 8.677, 5.991], [5.801, 9.352, 15.996], [9.668, 3.194, 10.169], [3.059, 0.852, 9.298], [9.21, 0.554, 8.124], [8.287, 7.394, 8.366], [9.895, 1.688, 10.737], [6.299, 2.237, 5.733], [8.869, 8.301, 5.347], [1.291, 8.613, 12.079], [10.222, 1.77, 7.654], [7.354, 3.113, 14.451], [9.272, 1.57, 12.212], [6.099, 2.176, 14.076], [7.6, 8.695, 7.633], [9.185, 0.589, 9.75], [2.43, 9.941, 7.258], [10.335, 1.17, 16.038], [6.078, 2.994, 17.504], [9.455, 10.566, 15.136], [9.354, 8.572, 18.165], [6.152, 9.335, 25.088], [6.138, 4.243, 19.08], [9.422, 8.224, 21.021], [2.654, 9.338, 25.09], [6.193, 2.989, 20.823], [0.894, 5.866, 19.421], [8.294, 6.782, 17.638], [4.244, 3.278, 19.264], [4.399, 6.932, 23.086], [9.602, 2.993, 21.164], [2.639, 4.245, 17.401], [4.397, 2.934, 24.662], [9.65, 6.896, 25.047], [0.901, 9.657, 23.277], [2.651, 4.083, 25.099], [6.142, 5.729, 21.445], [6.148, 1.642, 25.033], [7.834, 10.684, 19.45], [2.651, 0.272, 23.556], [0.893, 1.687, 23.077], [6.153, 0.273, 23.56], [4.397, 1.682, 23.076], [2.646, 3.191, 21.121], [9.652, 0.276, 23.563], [9.652, 9.34, 25.094], [9.674, 5.71, 21.446], [4.402, 9.655, 23.271], [7.901, 1.686, 23.08], [4.402, 8.188, 24.666], [0.933, 1.936, 20.931], [7.906, 1.853, 20.828], [0.898, 2.934, 24.667], [2.574, 4.522, 19.485], [6.146, 4.083, 25.089], [9.837, 9.766, 19.759], [7.824, 7.031, 21.103], [9.693, 4.476, 19.715], [7.904, 8.189, 24.667], [4.192, 8.546, 19.817], [6.149, 5.523, 23.566], [2.65, 5.524, 23.572], [4.563, 6.937, 20.936], [4.527, 5.817, 19.221], [0.902, 8.191, 24.672], [9.649, 1.644, 25.037], [8.086, 3.27, 19.164], [2.692, 0.626, 21.328], [0.877, 3.347, 19.367], [9.651, 5.526, 23.573], [7.904, 6.935, 23.084], [0.769, 7.056, 20.988], [1.155, 8.691, 20.025], [6.076, 0.522, 21.41], [7.902, 4.409, 23.28], [7.905, 9.657, 23.274], [2.685, 6.069, 21.302], [2.651, 6.896, 25.043], [9.626, 0.492, 21.432], [2.647, 1.641, 25.028], [0.9, 4.41, 23.285], [6.154, 6.893, 25.037], [5.95, 9.699, 19.807], [5.022, 6.349, 15.113], [4.396, 4.406, 23.274], [7.899, 2.937, 24.666], [9.648, 4.085, 25.099], [4.35, 1.929, 20.896], [9.02, 5.112, 15.04], [0.897, 6.937, 23.089], [2.042, 6.87, 15.377], [9.569, 5.144, 17.648], [8.764, 10.037, 13.162], [4.76, 2.414, 14.931], [4.879, 7.314, 17.132], [0.516, 9.3, 13.312], [4.019, 2.422, 17.044], [1.323, 0.552, 16.294], [6.735, 5.517, 17.36], [3.626, 1.492, 11.608], [6.279, 8.284, 21.198], [0.851, 5.079, 16.095], [4.501, 8.507, 11.539], [2.604, 9.949, 18.893], [9.725, 3.875, 13.366], [5.316, 6.097, 12.393], [2.229, 9.133, 15.119], [3.208, 5.773, 13.766], [3.203, 8.856, 17.075], [1.298, 4.532, 13.917], [7.975, 5.856, 19.537], [4.59, 0.683, 19.156], [7.908, 9.874, 16.9], [8.208, 3.436, 16.614], [6.692, 8.319, 18.407], [0.703, 0.69, 19.357], [9.24, 1.31, 17.254], [7.147, 6.359, 14.247], [8.043, 7.69, 15.906], [6.799, 8.64, 13.526]]}, "notes_on_the_results": {"known_limit": "Where our DFT code holds a lanthanide's 4f shell in the core, it uses pslibrary's PAW files with an added f projector. That projector was set by agreement with VASP, so a repeat in VASP isn't wholly independent. "}, "run_times": ["melt and quench of 2 cells with the learned potential PET-MAD, 64 runs (174 atoms): 4,081 to 6,000 s each on 4 vCPUs (AMD EPYC).", "r²SCAN relaxation in our DFT code, 128 runs (174 atoms): 169 to 997 s each on 16 vCPUs (AMD EPYC, Intel Xeon).", "HSE06 single point in our DFT code, 4 runs (174 atoms): 548 to 1,548 s each on 16 vCPUs (AMD EPYC, Intel Xeon)."]}